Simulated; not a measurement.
{"formula": "K2BaThO4", "space_group": "P2/m", "property": "orbital make-up of the electronic states", "method": {"name": "r²SCAN, with Löwdin's projections of the states", "program": "our DFT code", "known_error": "In our tests on 61 crystals, our DFT code and VASP agreed within 0.05 eV on a centre and 1 point on a share nine times in ten, but another choice of orbitals often changes a share by 10 to 60% of itself, and typically moves a centre by 0.1 eV, or by 0.3 for an early metal's d and 0.7 for a metal's p."}, "notes": ["Our DFT code projects the states on free atoms' orbitals, made orthogonal by Löwdin's method, and our own script averages over energy, so counts and shares are approximate.", "A shell's centre is the mean energy of the middle 80% of its filled states, over all its element's atoms, and its marks are the means around their 10% and 90% points. Its count includes its share of the bonds, so a formally empty shell has one too.", "What a shell has below the lowest energy that is counted, as in the 2s bands of N, O and F, is left out, so its count can be short.", "Energies are from the valence-band top, and states are counted down to −12 eV, or −17 for K 3p and Ba 5p. A shell may have gaps between its marks, so its centre is a mean and needn't be a level. Weight in a distant band can pull a mark far out, and the centre too.", "The shares of the highest filled and the lowest empty state are means over any states that are degenerate with them. Those within 0.3 eV can differ, since a flatter band nearby can outweigh that state.", "In reality the 5f states of Th are much changed by spin–orbit coupling and by correlation, which are left out, so their figures are only a rough guide.", "The empty d shell of Ba is projected on for the shares, and not for the counts.", "The d shells of Ba and Th are wide enough to take in part of the neighbours' states, so their weight in the filled states can be too high.", "The f shell of Th is empty in the free atom, so its count is mixed in from other states, and its weight in the filled states depends much on the projection.", "These states are calculated without spin–orbit coupling, which would split Ba 5p, Th 5f and Th 6d.", "The remaining notes are on the crystal's structure and ground state.", "The gap in r²SCAN is typically 20 to 30% too narrow, by our tests.", "With spin–orbit coupling a gap in r²SCAN is usually too narrow, so it needn't be nearer the real one than the gap without."], "caution": "Some of these results are doubtful; see the notes after them.", "values": {"filled_shells": {"K 3p": {"electrons_per_atom": 6.0, "centre_eV": -12.93, "lower_mark_eV": -13.8, "upper_mark_eV": -12.1}, "Ba 5p": {"electrons_per_atom": 5.9, "centre_eV": -10.6, "lower_mark_eV": -11.0, "upper_mark_eV": -9.3}, "Th 6d": {"electrons_per_atom": 1.5, "centre_eV": -1.95, "lower_mark_eV": -2.6, "upper_mark_eV": -1.0}, "Th 5f": {"electrons_per_atom": 0.7, "centre_eV": -0.99, "lower_mark_eV": -1.9, "upper_mark_eV": -0.3}, "O 2p": {"electrons_per_atom": 5.0, "centre_eV": -1.26, "lower_mark_eV": -2.3, "upper_mark_eV": -0.4}}, "shares_within_0.3_eV_of_the_valence_band_top_percent": {"O 2p": 83, "Th 5f": 5, "Ba 5d": 3, "the rest": 9}, "shares_within_0.3_eV_of_the_conduction_band_bottom_percent": {"Ba 5d": 19, "O 2p": 8, "Th 6d": 2, "Th 5f": 1, "the rest": 70}, "shares_of_the_highest_filled_state_percent": {"O 2p": 86, "Th 5f": 4, "the rest": 11}, "shares_of_the_lowest_empty_state_percent": {"Ba 5d": 14, "O 2p": 7, "the rest": 79}}, "structure": {"cell": {"a": 6.641, "b": 3.757, "c": 6.707, "beta": 110.67}, "sites": [["K", "1a", 0, 0, 0], ["K", "1f", 0, 0.5, 0.5], ["Ba", "1e", 0.5, 0.5, 0], ["Th", "1g", 0.5, 0, 0.5], ["O", "2m", 0.3069, 0, 0.719], ["O", "2n", 0.3031, 0.5, 0.2935]], "relaxed_in": "r²SCAN", "starting_structure": "a calculated one from the Alexandria database"}, "ground_state": {"method": "r²SCAN", "program": "our DFT code", "energy_above_hull_meV_per_atom": 28, "magnetic_order": "none"}, "notes_on_the_results": {"notes": ["The highest energy at which K 3p holds most of the states is −11.99 eV, and the next band begins 1.05 eV above that. The highest energy at which Ba 5p holds most of the states is −10.14 eV, and the next band begins 7.25 eV above that.", "The rest of the states lies in shells that aren't named, such as most elements' outer s, or in no orbital, as between the atoms. At the conduction-band bottom it is so large that the named shells are a poor description. Most metals' empty p shells aren't projected on, so their neighbours' counts and shares take in part of that weight."]}, "run_times": {"this_property": ["Our DFT code, r²SCAN single point with density of states, 2 runs (8 atoms, 112 k-points, 1,215-point k-mesh for the density of states): 26 to 27 s each on 16 vCPUs (Intel Xeon).", "Of these, the runs added for the analysis of the shells (methods run: r²SCAN) used 7.2 vCPU-minutes.", "Of these, the runs added for the analysis of the band edges (methods run: r²SCAN) used 6.9 vCPU-minutes.", "A calculation may also rest on runs that weren't added for it."]}}